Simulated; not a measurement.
{"formula": "HfVPd6", "space_group": "P4/mmm", "property": "relaxed structure and formation energy", "method": {"name": "r²SCAN", "program": "dft", "known_error": "On magnetic metals in our tests, it missed measured formation enthalpies by 0.08 eV per atom and volumes by 2% on average. Its competing phases and elements may have used any of our builds. Put on one zero, their energies agreed within 0.13 meV per atom in nine of ten, but about one magnetic run in fifty ended in another state."}, "notes": ["A learned potential took the relaxation's first steps, and DFT finished it. No distortion of lower symmetry was looked for, except any that an order of spins or orbitals brings, so the crystal may be unstable against one.", "The values with spin–orbit coupling rest on a further run, with no atom moved and the spins started along c. All the others leave it out.", "The hull is built from a list of measured and predicted phases of these elements, in the same method. Most of those were relaxed by a learned potential and then loosely by DFT, which in a few left the potential's cell as it was.", "In our tests the cohesive energies of 22 transition metals missed by 0.4 eV per atom on average, and a compound carries its elements' errors in proportion.", "The states at the Fermi level are averaged over about 0.1 eV.", "A label such as Pd1 counts that element's sites, in the structure's order.", "The formation energy is relative to hcp Hf, bcc V and fcc Pd (ferromagnetic in r²SCAN, unlike the real metal; the moments lower that metal by about 10 meV per Pd atom).", "Our list of phases has no other structure of this formula, so none was compared.", "r²SCAN can give a metal moments that are too large, or that the real one lacks, and can choose the wrong order."], "structure": {"cell": {"a": 3.94, "c": 7.851}, "sites": [["Hf", "1a", 0, 0, 0], ["V", "1b", 0, 0, 0.5], ["Pd", "1c", 0.5, 0.5, 0], ["Pd", "1d", 0.5, 0.5, 0.5], ["Pd", "4i", 0, 0.5, 0.2543]], "relaxed_in": "r²SCAN", "before_relaxation": {"source": "a calculated one from the Alexandria database", "space_group": "P4/mmm", "cell": {"a": 3.963, "c": 7.918}, "sites": [["Hf", "1a", 0, 0, 0], ["V", "1b", 0, 0, 0.5], ["Pd", "1c", 0.5, 0.5, 0], ["Pd", "1d", 0.5, 0.5, 0.5], ["Pd", "4i", 0, 0.5, 0.2549]]}}, "values": {"formation_energy_eV_per_atom": -0.576, "energy_above_hull_meV_per_atom": 3, "cohesive_energy_eV_per_atom": 5.03, "band_gap_eV": 0.0, "states_at_fermi_level_per_eV_per_atom": 0.29, "unenhanced_sommerfeld_coefficient_mJ_per_K2_per_mol_of_atoms": 0.68, "density_g_per_cm3": 11.83, "volume_Å3_per_atom": 15.23, "magnetic_order": "ferromagnetic", "kind_of_order_is_decided_in_this_method": true, "net_moment_μB_per_formula_unit": 1.63, "formation_energy_with_spin_orbit_eV_per_atom": -0.575, "band_gap_with_spin_orbit_eV": 0.0, "states_at_fermi_level_with_spin_orbit_per_eV_per_atom": 0.27, "dimensions_of_bonding": 3, "is_polar": false, "nearest_neighbours_Å": {"Pd–Pd": 2.76, "V–Pd": 2.76, "Hf–Pd": 2.79}, "neighbours": {"Hf": "12 Pd (4 at 2.79 and 8 at 2.80 Å) [cuboctahedron]", "V": "12 Pd (8 at 2.76 and 4 at 2.79 Å) [cuboctahedron]", "Pd1": "4 Hf at 2.79 Å and 8 Pd at 2.80 Å [cuboctahedron]", "Pd2": "8 Pd at 2.76 Å and 4 V at 2.79 Å [cuboctahedron]", "Pd3": "2 V at 2.76 Å, 8 Pd (2 at 2.76, 4 at 2.79 and 2 at 2.80 Å) and 2 Hf at 2.80 Å [cuboctahedron]"}, "shortest_distances_of_other_pairs_Å": {"Hf–V": 3.93, "Hf–Hf": 3.94, "V–V": 3.94}, "lowest_mixture_of_other_formulas": [{"formula": "HfPd3", "space_group": "P6_3/mmc", "share_of_atoms": 0.5, "formation_energy_eV_per_atom": -0.881, "structure_is_from": "the Materials Project"}, {"formula": "VPd3", "space_group": "I4/mmm", "share_of_atoms": 0.5, "formation_energy_eV_per_atom": -0.278, "structure_is_from": "the Materials Project"}], "energy_above_that_mixture_meV_per_atom": 3}, "notes_on_the_results": {"notes": ["Its electrons could fill whole bands, but these overlap the next by at least 1.62 eV."]}, "run_times": {"relaxation_and_ground_state": ["The learned potential PET-OMat, first guess at the structure, which DFT may not use (8 atoms): 8 s on 4 vCPUs (Intel Xeon).", "r²SCAN single point, 10 runs: from 8 s (8 atoms, 384 k-points, light settings) to 42 s (8 atoms, 810 k-points, spin-polarised) on 4 vCPUs (AMD EPYC), summing to 3.5 min.", "r²SCAN single point, 7 runs (spin-polarised): from 11 s (16 atoms, 200 k-points, light settings) to 83 s (32 atoms, 196 k-points) on 16 vCPUs (AMD EPYC), summing to 3.4 min.", "r²SCAN relaxation, 3 runs (8 atoms, spin-polarised): from 7 s (294 k-points, 4 steps) to 25 s (784 k-points, 4 steps) on 16 vCPUs (AMD EPYC), summing to 57 s.", "r²SCAN single point (32 atoms, 196 k-points, spin-polarised): 8.1 min on 32 vCPUs (AMD EPYC).", "r²SCAN single point (16 atoms, 392 k-points, spin-polarised): 4.0 min on 16 vCPUs (AMD EPYC).", "r²SCAN relaxation (32 atoms, 196 k-points, spin-polarised, 4 steps): 30 min on 32 vCPUs (Intel Xeon).", "r²SCAN single point with band energies (8 atoms, 784 k-points, bands at 186 k-points, spin-polarised): 24 s on 16 vCPUs (AMD EPYC).", "r²SCAN single point with density of states (8 atoms, 144 k-points, 1,152-point k-mesh for the density of states, spin-polarised): 11 s on 16 vCPUs (Intel Xeon).", "r²SCAN+SOC single point with density of states (8 atoms, 144 k-points, 1,152-point k-mesh for the density of states): 31 s on 16 vCPUs (AMD EPYC).", "Together these used 23 vCPU-hours."]}}